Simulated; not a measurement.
{"formula": "La2AgAu", "space_group": "P2_1/m", "property": "electric field gradients and quadrupole couplings", "method": {"name": "r²SCAN", "program": "dft", "known_error": "These runs use's own PAW data, which differ from the ground state's."}, "notes": ["The gradients are for atoms at rest. Vzz is the tensor's principal value of largest size. A coupling is the size of eQVzz/h, for the isotope's tabulated quadrupole moment Q (Stone, IAEA, INDC(NDS)-0833, 2021). A site's number counts its element's sites in the structure's order.", "Spin–orbit coupling is left out, which can move the gradients at and beside Au. In our tests it moved some heavy elements' by next to nothing, and Bi's in Bi₂Se₃ by over half."], "caution": "Some of these results are doubtful; see the notes after them.", "structure": {"cell": {"a": 5.978, "b": 4.915, "c": 7.672, "beta": 89.99}, "sites": [["La", "2e", 0.1364, 0.25, 0.3068], ["La", "2e", 0.3527, 0.25, 0.8243], ["Ag", "2e", 0.6321, 0.25, 0.4654], ["Au", "2e", 0.8458, 0.25, 0.9563]], "relaxed_in": "r²SCAN", "starting_structure": "a calculated one from the Open Quantum Materials Database"}, "values": {"sites": {"La1": {"Vzz_1e21_V_per_m2": 10.7, "asymmetry": 0.04, "isotope": "139La", "quadrupole_coupling_size_MHz": 53.4, "highest_NQR_line_MHz": 11.4}, "La2": {"Vzz_1e21_V_per_m2": 7.73, "asymmetry": 0.08, "isotope": "139La", "quadrupole_coupling_size_MHz": 38.5, "highest_NQR_line_MHz": 8.25}, "Ag": {"Vzz_1e21_V_per_m2": -8.13, "asymmetry": 0.69}, "Au": {"Vzz_1e21_V_per_m2": 10.5, "asymmetry": 0.77, "Vzz_axis": "at 90° to its shortest bond (to La)", "isotope": "197Au", "quadrupole_coupling_size_MHz": 139, "highest_NQR_line_MHz": 76.0}}}, "ground_state": {"method": "r²SCAN", "program": "dft", "energy_above_hull_meV_per_atom": 0, "magnetic_order": "none"}, "notes_on_the_results": {"notes": ["By Löwdin's projections in the DFT code, Au's d orbitals hold 9.55 electrons, and dxy + dx²−y² − (dxz + dyz)/2 − dz² is −0.02, with z along the axis of Vzz. These counts move charge from anions to cations, so they compare only between sites with like neighbours, and to about 0.03 electron. A positive imbalance makes Vzz more positive, but uneven p orbitals, which aren't counted, often outweigh it.", "The gradient at Au is less sure than the known error says. Those of linear gold(I) were 11 to 38% too small, and those of square-planar gold(III) up to 1.9 mm/s off, most of all where the measured one is near zero.", "At La1, La2 and Ag, a coarser mesh of k-points may change the gradient by up to a quarter, or by 0.04 × 10²¹ V/m² where it is small.", "The remaining notes are on the crystal's structure and ground state.", "Learned potentials relaxed some other structures of this formula and put them higher, and DFT didn't calculate them, so one may still be lower."]}, "run_times": {"this_property": ["r²SCAN single point with electric field gradients (8 atoms, 1,764 k-points): 63 s on 16 vCPUs (Intel Xeon).", "r²SCAN single point with electric field gradients on a coarser k-mesh as a check (8 atoms, 840 k-points): 3.1 min on 4 vCPUs (Intel Xeon).", "r²SCAN single point (8 atoms, 400 k-points): 17 s on 16 vCPUs (AMD EPYC).", "Together these used 34 vCPU-minutes."]}}